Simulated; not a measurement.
{"step": "CH3CH2C(O)CHCHCHCH* + O* → CH3CH2C(O)CHCHCCH* + OH*", "face": "Mo(110)", "about": "Part of a network of reactions for the thermal atomic layer deposition of Mo on itself. The slab was cut from the crystal at rev-vdW-DF2's lattice (a = 3.149 Å), and is 6.7 Å thick, with its lowest 50% of atoms held. In rev-vdW-DF2's tests of this slab with Cl, CO and an adatom, a finer k-mesh than the energies' moved an energy of adsorption by up to 0.03 eV (1.5%), a wider cell (where the site was the same) by 0.02 eV (0.8%), and more held layers by 0.02 eV (0.9%), where the percentages are of those energies' mean size. ", "method": "Plane-wave PAW DFT in our DFT code. rev-vdW-DF2 made the structures and vibrations, from starts that learned potentials proposed, and r²SCAN+rVV10, optB88-vdW and RPBE are single points on those structures. optB88-vdW is close kin to rev-vdW-DF2, so their agreement shows little, and RPBE has no dispersion, so it binds large fragments too weakly. A star marks what is adsorbed. Each fragment is alone in its cell on a clean face, where a film that grows is crowded and rough. Energies are electronic, with no zero-point energy unless they say so. The slab is Mo64, with its lowest 32 atoms held, in a cell of 1.12 nm² by 25 Å, with a dipole correction. Its k-mesh is 2×2 shifted for structures and 3×3 for energies, which are extrapolated from a Gaussian smearing of 0.2 eV. Each energy had a search for lower electronic states. rev-vdW-DF2's also tested for a magnet, and the other methods have spin only where it found one. Wavenumbers are with the slab held still, so by the reduced mass the stretch of a bond to one of its atoms is too low, by up to about half where that atom is much the lighter. Reactants and products are each at their lowest found, and apart, from runs that aren't among those timed here. Atoms count as bonded within 1.22 times the sum of their covalent radii plus 0.1 Å, and hollows of different stacking aren't told apart.", "search": "The learned potential PET-MAD began 18 scans and 40 guesses with the bonds half made, and refined the lowest, which it also tried at 24 other places. Another learned potential climbed from 32 copies of the lowest tops. DFT tried 4 of the lowest paths, and a lower one may exist. Moves between sites and conformers are taken to be faster than the step. One calculator jumped between all these structures, which is the likely cause of any warning on its trajectory's energy.", "known_errors": ["Against 15 barriers of small molecules on Ru, Rh, Ir and NiAl, derived from measurements (three are those of functionals that match molecular beams, one of them RPBE), the mean absolute error was 0.41 eV (46% of the mean size) in rev-vdW-DF2, 0.50 (55%) in r²SCAN+rVV10, 0.35 (39%) in optB88-vdW and 0.16 (18%) in RPBE. On average rev-vdW-DF2 put the 7 from the gas 0.56 eV (77%) too low, the 5 splittings on the surface 0.29 eV (31%) too low and the 3 recombinations 0.28 eV (22%) too high. In rev-vdW-DF2, 29 differences between them of over 0.2 eV (0.87 on average) were 58% off, and 86% had the right sign. So rev-vdW-DF2 missed our pass mark (0.2 eV and 25%, with differences under 50% off and 85% right in sign). RPBE met it. Trends between faces are barely tested. No measured case had a halogen, a precursor or a large ligand, or was on Mo or a silicide.", "A random 162 steps were searched again on PET-MAD alone, about three times as hard and from another seed. In rev-vdW-DF2 its top was over 0.1 eV lower (about 14% of a typical barrier) in 24, and that much higher in 11. Only 10 of the lower ones were converged saddles that lead to the products, and those were at most 0.5 eV lower.", "As a test of the program alone, VASP made r²SCAN+rVV10 single points on the same structures for 1099 steps of smaller fragments without spin. Its barriers differed from our DFT code's by a mean 0.004 eV (0.6% of their mean size), and by at most 0.03."], "outcome": "The top is a saddle that was converged on DFT's forces, with a negative curvature along its mode. DFT relaxations from its two sides gave the structures before and after it. Those could stop at 0.05 eV/Å, so either may be a shelf and no true minimum.", "top_above_the_reactants_eV": {"rev-vdW-DF2": 1.58, "r²SCAN+rVV10": 1.69, "optB88-vdW": 1.7, "RPBE": 1.79, "range": "0.21 eV, 12% of their mean size (0.12 eV without RPBE)"}, "reaction_energy_eV": {"rev-vdW-DF2": 0.45, "r²SCAN+rVV10": 0.48, "optB88-vdW": 0.49, "RPBE": 0.44, "range": "0.05 eV, 11% of their mean size (0.04 eV without RPBE)", "signs": "agree"}, "rates": {"about": "By transition-state theory, at kT/h over the highest in free energy of the top and the two sides, with no tunnelling, diffusion or count of equivalent paths. Where two fragments meet, a constant is per site, and is to be multiplied by both coverages. The adsorbate's atoms vibrate harmonically on a rigid slab, with imaginary modes and those under 50 cm⁻¹ raised to that, which understates the entropy of what is loosely bound.", "°C": [200, 300, 400], "forward": {"rev-vdW-DF2_zero_point_change_to_the_top_eV": -0.18, "rev-vdW-DF2_prefactor_over_the_top_at_300_°C_per_s": "7.5e+12", "log10_rate_constant_per_s": {"rev-vdW-DF2": [-2.1, 0.6, 2.5], "r²SCAN+rVV10": [-3.3, -0.4, 1.7], "optB88-vdW": [-3.4, -0.5, 1.6], "RPBE": [-4.4, -1.3, 0.9], "range": [2.3, 1.9, 1.6], "range_without_RPBE": [1.3, 1.1, 0.9]}}, "backward": {"rev-vdW-DF2_zero_point_change_to_the_top_eV": -0.18, "rev-vdW-DF2_prefactor_over_the_top_at_300_°C_per_s": "3.6e+12", "log10_rate_constant_per_s": {"rev-vdW-DF2": [2.4, 4.2, 5.4], "r²SCAN+rVV10": [1.5, 3.5, 4.8], "optB88-vdW": [1.5, 3.5, 4.9], "RPBE": [-0.1, 2.2, 3.7], "range": [2.5, 2.0, 1.7], "range_without_RPBE": [0.9, 0.7, 0.6]}}}, "in_rev-vdW-DF2": {"apart": {"CH3CH2C(O)CHCHCHCH*": "C to 3 Mo; H to 1 Mo; C to 1 Mo; C to 2 Mo (×3); O to 3 Mo", "O*": "O to 3 Mo", "CH3CH2C(O)CHCHCCH*": "C to 3 Mo (×2); C to 1 Mo (×2); C to 2 Mo; O to 3 Mo", "OH*": "O to 3 Mo"}, "along_the_path": {"before": {"eV_against_the_top_on_the_structures_mesh": -1.34, "parting_C3–H4_Å": 1.1, "forming_H4–O18_Å": 2.64, "bonded": "C to 3 Mo; C to 2 Mo (×3); C to 1 Mo; O to 2 Mo; O to 3 Mo"}, "top": {"eV_against_the_top_on_the_structures_mesh": 0.0, "parting_C3–H4_Å": 1.54, "forming_H4–O18_Å": 1.29, "bonded": "C to 3 Mo (×2); H to 1 Mo; C to 2 Mo (×2); C to 1 Mo; O to 2 Mo; O to 3 Mo"}, "after": {"eV_against_the_top_on_the_structures_mesh": -1.01, "parting_C3–H4_Å": 4.53, "forming_H4–O18_Å": 0.97, "bonded": "C to 3 Mo (×2); C to 2 Mo (×2); C to 1 Mo; O to 2 Mo; O to 3 Mo"}}, "at_the_top": {"bonds_to_the_slab_Å": {"C1–Mo(s)": [2.23, 2.24, 2.28], "C3–Mo(s)": [2.22, 2.24, 2.44], "H4–Mo(s)": [2.02], "C5–Mo(s)": [2.42, 2.55], "C7–Mo(s)": [2.4, 2.44], "C9–Mo(s)": [2.25], "O10–Mo(s)": [2.11, 2.22], "O18–Mo(s)": [2.09, 2.13, 2.24]}, "own_bonds_Å": {"C1–C3": 1.47, "C3–C5": 1.47, "C5–C7": 1.52, "C7–C9": 1.47, "C9–O10": 1.41, "C9–C11": 1.51, "C11–C14": 1.52}, "bader_charge_e": -3.06, "bader_charges_e": {"C1": -0.65, "C3": -0.57, "C5": -0.22, "C7": -0.28, "C9": 0.28, "O10": -1.09, "C11": 0.07, "C14": 0.01, "O18": -1.11}, "work_function_eV": {"clean": 4.84, "with_it": 4.13}, "d_band_centre_of_the_bonded_atoms_when_clean_eV": -0.21, "largest_move_of_a_slab_atom_Å": 0.15, "wavenumbers_cm-1": "1572i 74 108 142 163 192 243 276 289 311 328 333 336 351 377 428 439 464 483 531 534 621 668 677 744 759 866 881 934 968 981 1014 1033 1048 1102 1139 1162 1219 1244 1287 1300 1316 1324 1394 1407 1437 2730 2879 2917 2957 2958 2971 2980 3002", "structure_Å": "C1 0.00 0.00 1.61; H2 -0.50 0.21 2.57; C3 1.13 -0.94 1.64; H4 2.63 -0.58 1.67; C5 1.04 -2.35 2.02; H6 0.27 -2.67 2.75; C7 2.34 -3.13 1.99; H8 3.15 -2.65 2.57; C9 2.41 -4.59 2.09; O10 1.25 -5.27 1.69; C11 3.11 -5.19 3.29; H12 2.42 -5.11 4.15; H13 3.99 -4.57 3.52; C14 3.54 -6.65 3.14; H15 3.97 -7.04 4.07; H16 4.35 -6.75 2.38; H17 2.70 -7.30 2.85; O18 3.88 -0.67 1.37; Mo(s) -1.30 0.93 0.06; Mo(s) -0.29 -1.70 0.11; Mo(s) 1.38 0.94 0.11; Mo(s) 2.45 -1.71 0.00; Mo(s) 3.37 -4.20 0.10; Mo(s) 1.50 -6.77 0.08; Mo(s) 0.42 -4.26 0.03; Mo(s) 4.13 0.93 0.05; Mo(s) 5.19 -1.68 0.04"}}, "run_times": ["a search for a fragment's poses with the learned potential PET-MAD (81 atoms): 562 s on 16 vCPUs (AMD EPYC).", "a search for a step's saddles with the learned potential PET-MAD (82 atoms): 1,384 s on 16 vCPUs (AMD EPYC).", "rev-vdW-DF2 search for a saddle and its ends in our DFT code, with the learned potential PET-MAD choosing the steps, 2 runs (82 atoms): 1,009 to 1,137 s each on 16 vCPUs (AMD EPYC, Intel Xeon).", "rev-vdW-DF2 relaxation of a slab in our DFT code (64 atoms): 29 s on 16 vCPUs (AMD EPYC).", "rev-vdW-DF2 single point on a slab in our DFT code, with a search for lower electronic states, 3 runs (64 to 82 atoms): 20 to 435 s each on 16 vCPUs (AMD EPYC).", "r²SCAN+rVV10 single point on a slab in our DFT code, with a search for lower electronic states, 2 runs (64 to 82 atoms): 166 to 167 s each on 16 vCPUs (AMD EPYC).", "optB88-vdW single point on a slab in our DFT code, with a search for lower electronic states, 2 runs (64 to 82 atoms): 41 to 56 s each on 16 vCPUs (AMD EPYC).", "RPBE single point on a slab in our DFT code, with a search for lower electronic states, 2 runs (64 to 82 atoms): 45 to 50 s each on 16 vCPUs (AMD EPYC).", "searches for saddles and their ends with a learned potential, and not DFT (82 atoms): 16 s on one shared H100.", "rev-vdW-DF2 force constants of an adsorbate by finite differences in our DFT code, 3 runs (82 atoms): 650 to 844 s each on 16 vCPUs (AMD EPYC, Intel Xeon)."]}